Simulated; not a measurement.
{"formula": "CaAs", "space_group": "P-62m", "property": "band gap under pressure", "method": {"name": "r²SCAN+rVV10, from cells of slightly less and more volume with the shape and atoms relaxed, at 0 K", "program": "dft", "known_error": "In our tests of r²SCAN on nine mostly stiff crystals without moments, the gap's dE/d ln V was on average 1.0 eV from the measured one and its dE/dP 7 meV per GPa, though a soft crystal's error per GPa can be many times that."}, "caution": "Some of these results are doubtful; see the notes after them.", "values": {"gap_slope_with_pressure_meV_per_GPa": -7.7, "gap_slope_with_log_volume_eV": 0.4, "least_direct_gap_slope_with_log_volume_eV": -1.15, "hydrostatic_bulk_modulus_GPa": 51.6}, "structure": {"cell": {"a": 7.831, "c": 5.884}, "sites": [["Ca", "3f", 0.3156, 0, 0], ["Ca", "3g", 0.6496, 0, 0.5], ["As", "2e", 0, 0, 0.2879], ["As", "4h", "1/3", "2/3", 0.2171]], "relaxed_in": "r²SCAN+rVV10", "starting_structure": "a measured one from the Crystallography Open Database"}, "ground_state": {"method": "r²SCAN+rVV10", "program": "dft", "energy_above_hull_meV_per_atom": 0, "band_gap_eV": 0.07, "magnetic_order": "none"}, "notes_on_the_results": {"notes": ["With 1% less and more volume (steps of 0.01 in ln V), and the shape and atoms relaxed, the pressure changes by +0.53 and −0.51 GPa, which is a bulk modulus of 51.6 GPa. Each 1% of volume changes a by 0.33% and c by 0.35%.", "The r²SCAN+rVV10 gap changes by −4 meV when squeezed and by +3 meV when stretched, so dE/d ln V is 0.40 eV and dE/dP is −7.7 meV per GPa.", "The least direct gap changes by +11 meV when squeezed and by −12 meV when stretched, so its dE/d ln V is −1.15 eV and its dE/dP is 22.3 meV per GPa.", "A slope of under 1 eV in the volume is within the method's error, so even its sign is unsure.", "The remaining notes are on the crystal's structure and ground state.", "Learned potentials relaxed some other structures of this formula and put them higher, and DFT didn't calculate them, so one may still be lower.", "In r²SCAN+rVV10, a gap as narrow as this crystal's is often half the real one, or less."]}, "run_times": {"this_property": ["r²SCAN+rVV10 relaxation in a fixed cell, 5 runs (12 atoms, 175 k-points): from 10 s (1 step) to 22 s (3 steps) on 16 vCPUs, summing to 80 s.", "r²SCAN+rVV10 single point with band energies, 2 runs (12 atoms, 96 k-points, bands at 65 k-points): 12 to 17 s each on 16 vCPUs (AMD EPYC).", "Together these used 29 vCPU-minutes."]}}